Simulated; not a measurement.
{"formula": "Rb3V5O14", "space_group": "P31m", "property": "second-order optical susceptibility", "method": {"name": "r²SCAN perturbation theory to third order, for the electrons at low frequency with the ions held", "program": "The DFT code, with our own scripts for the figures over directions", "known_error": "In our tests on 17 crystals with gaps over 1.5 eV in r²SCAN, a main entry was typically 15% from the one measured with infrared light and at worst 3 times it, in NaNO₂, and small entries were far rougher."}, "notes": ["The response has local fields but no excitons, and keeps r²SCAN's own gap, which is about 2.5 eV on its k-mesh, though a mesh can miss the band edges.", "d is half of χ⁽²⁾, in Voigt's notation with x along a and z along c. Symmetry, and Kleinman's at low frequency, gives the entries that aren't listed, and all change sign in the inverted crystal.", "A powder's d is Kurtz and Perry's root mean square over orientations, which ignores phase matching. The largest d is a size, without its sign.", "Miller's ratio is the powder's d over the cube of the mean linear susceptibility.", "A direction in square brackets is a lattice vector's.", "The remaining notes are on the crystal's structure and ground state.", "In our tests on thirteen oxides of pentavalent V, the gap in r²SCAN was from 13% narrower than the measured one to 30% wider, and more often wider."], "structure": {"cell": {"a": 8.657, "c": 5.373}, "sites": [["Rb", "3c", 0.3855, 0, 0], ["V", "2b", "1/3", "2/3", 0.4774], ["V", "3c", 0.7701, 0, 0.4939], ["O", "2b", "1/3", "2/3", 0.7801], ["O", "3c", 0.1676, 0, 0.4336], ["O", "3c", 0.7461, 0, 0.789], ["O", "6d", 0.1688, 0.7081, 0.3667]], "relaxed_in": "r²SCAN", "starting_structure": "a measured one from the Crystallography Open Database"}, "values": {"powder_d_pm_per_V": 11.5, "largest_d_with_pump_and_harmonic_polarised_alike_pm_per_V": 15.9, "light_polarised_for_that_d": "along [1 0 −1]", "d_pm_per_V": {"d31": -11.3, "d11": 5.11, "d33": 0.74}, "refractive_indices_for_light_polarised": {"across c": 2.158, "along c": 1.661}, "miller_ratio_pm_per_V": 0.417}, "ground_state": {"method": "r²SCAN", "program": "dft", "energy_above_hull_meV_per_atom": 0, "magnetic_order": "none"}, "run_times": {"this_property": ["r²SCAN DFPT Raman tensors and χ⁽²⁾ with their ground state (22 atoms, 45 k-points, further k-points of its own for the field's response): 2.4 min on 16 vCPUs (Intel Xeon)."]}}